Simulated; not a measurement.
{"material": "amorphous Zr₈₄La₁₆ oxide", "family": "amorphous high-κ oxides", "design": {"base": "Zr", "second": "La", "second_percent": 16, "third": null, "third_percent": 0, "fourth": null, "fourth_percent": 0, "nitrogen": 0}, "nominal_atomic_percent": {"La": 5.48, "O": 65.75, "Zr": 28.77}, "method": "One cell of this glass, which learned potentials quenched from the melt and DFT then relaxed. One cell's values scatter about the glass's. Springs kept the hot anions from pairing. So fast a quench leaves more disorder than a real glass has, and the composition may really crystallise or unmix. VASP then calculated the cells in r²SCAN+rVV10 at one k-point, without spin. A cell counts as relaxed if no force is over 0.15 eV/Å. A learned potential proposes how the ions follow a strain or a field, and directions in which it slides are pinned. That can leave one cell's modulus a fifth too high. The moduli are Voigt's averages, an upper bound. Neighbours are counted within 1.32 times the cation's usual distance to its three nearest anions, and their means are over the cations. The mean bond length averages each kind of bond's median. The formation energy is from the elements' crystals and molecules, whose runs had their own cutoff and k-meshes, with no correction. The electrons' responses are plain r²SCAN's. The spectrum is of independent electrons on a finer mesh, with the empty bands raised by HSE06's shift. Tauc's line is fitted where α is 30,000 to 200,000 per cm, and no gap is given where it ends well below the cells' lowest transitions. The index is at 633 nm, from ε∞ in a finite field, with that spectrum's dispersion.", "check_against_measurements": {"summary": "Against measurements on dense films and bulk glasses of oxides and oxynitrides, this method's mean error, and its root-mean-square error in a change, were: density 1% low and 5% (45 cases); Young's modulus 18% low and 21% (29 cases); index 1% high and 3% (34 cases); dielectric constant κ 3% low and 37% (76 cases); Tauc gap 13% low and 23% (31 cases, and 1 with no value). Over amorphous materials of all sorts, they were 1% high and 2% for 50 bond lengths, and 1% high and 13% for 53 coordination numbers. No formation energy or thermal conductivity was compared.", "properties": {"density": {"bar": "met", "least_change_taken_as_resolved": "12%"}, "Young's modulus": {"bar": "missed, with an error in a change of 21% (23% among films), against a bar of 11% and 64% for predicting no change", "least_change_taken_as_resolved": "26%"}, "refractive index": {"bar": "missed, with an error in a change of 4.1% among films, against a bar of 3.5% and 19% for predicting no change", "least_change_taken_as_resolved": "7%"}, "dielectric constant κ": {"bar": "missed, with an error in a change of 37% (45% among films), against a bar of 15% and 90% for predicting no change", "least_change_taken_as_resolved": "57%"}, "Tauc gap": {"bar": "missed, with an error in a change of 23%, against a bar of 9% and 39% for predicting no change", "least_change_taken_as_resolved": "26%"}, "mean bond length": {"bar": "missed, with an error in a change of 2.7% among films, against a bar of 2% and 22% for predicting no change", "least_change_taken_as_resolved": "4%"}, "mean coordination number": {"bar": "missed, with an error in a change of 13% (15% among films), against a bar of 10% and 69% for predicting no change", "least_change_taken_as_resolved": "17%"}}}, "known_limit": "In the comparison with measurements, five of nine films with much La or Zr had a calculated κ of 1.6 to 1.8 times the measured one, though two of LaLuO₃ had a third too little. So a rise in κ that comes from adding either may not be real.", "atoms_in_the_cell": {"La": 4, "O": 64, "Zr": 29}, "density_g_per_cm3": 5.652, "youngs_modulus_gpa": 130.611, "mean_coordination": 6.606, "mean_bond_length_angstrom": 2.186, "formation_energy_ev_per_atom": -3.673, "static_dielectric_constant": 26.819, "refractive_index": 2.188, "tauc_gap_ev": 5.089, "bulk_modulus_gpa": 122.831, "shear_modulus_gpa": 49.37, "electronic_dielectric_constant": 4.623, "hse06_gap_between_levels_at_gamma_ev": 5.065, "failures": [], "structure_from_the_learned_potential": {"cubic_cell_side_angstrom": 10.765, "positions_angstrom": {"La": [[10.294, 6.248, 8.895], [9.362, 3.879, 2.776], [4.513, 9.954, 2.173], [7.499, 8.591, 0.372]], "O": [[1.143, 4.351, 9.417], [7.771, 0.098, 2.133], [8.03, 10.478, 5.178], [3.243, 7.614, 6.529], [0.534, 3.208, 6.462], [5.988, 4.027, 6.51], [7.71, 0.052, 9.968], [0.5, 10.313, 8.013], [8.807, 4.612, 7.176], [7.248, 8.227, 2.935], [0.844, 9.519, 5.509], [10.462, 7.897, 7.24], [0.962, 3.364, 1.493], [7.302, 3.27, 1.675], [2.556, 1.607, 4.979], [3.566, 6.216, 2.88], [2.838, 10.314, 7.0], [1.168, 1.071, 10.392], [2.285, 8.467, 1.802], [1.521, 7.941, 9.328], [5.162, 7.869, 1.123], [3.224, 1.32, 1.775], [9.558, 1.475, 0.547], [5.06, 1.067, 8.898], [3.537, 9.957, 10.545], [9.549, 5.569, 4.729], [3.413, 3.542, 3.081], [7.345, 1.69, 7.456], [10.132, 8.88, 2.979], [5.767, 10.534, 4.126], [7.772, 6.364, 1.339], [9.432, 1.605, 3.262], [4.192, 6.91, 9.341], [9.797, 9.559, 0.271], [10.106, 0.933, 6.1], [5.695, 9.679, 6.593], [1.546, 6.739, 4.318], [0.93, 3.977, 3.821], [8.127, 3.054, 4.993], [5.101, 7.798, 4.176], [9.393, 4.365, 10.65], [8.671, 8.035, 5.133], [5.674, 2.345, 3.683], [9.904, 2.031, 8.741], [5.368, 4.891, 1.074], [0.973, 0.206, 2.85], [6.613, 6.91, 6.461], [8.632, 9.931, 7.926], [2.245, 1.939, 8.192], [7.47, 5.678, 3.631], [2.531, 5.911, 0.478], [3.173, 9.815, 4.097], [1.119, 5.763, 7.26], [3.803, 3.024, 10.733], [10.591, 6.071, 2.25], [7.017, 2.948, 9.824], [2.922, 4.622, 5.74], [7.876, 6.707, 9.474], [5.58, 1.113, 1.021], [5.271, 5.197, 4.483], [5.992, 5.071, 9.227], [6.2, 8.806, 9.167], [4.787, 1.827, 6.352], [3.945, 4.061, 8.353]], "Zr": [[0.58, 5.184, 5.407], [4.053, 5.016, 10.199], [6.605, 10.6, 8.201], [7.434, 5.121, 5.605], [2.084, 3.948, 7.692], [3.17, 1.113, 10.115], [7.471, 1.201, 3.976], [6.749, 8.767, 4.957], [4.207, 0.018, 5.615], [6.088, 6.987, 8.404], [9.665, 9.561, 6.226], [0.152, 2.915, 10.42], [7.46, 1.579, 0.475], [2.978, 8.001, 10.693], [7.441, 4.89, 10.73], [3.652, 6.502, 4.947], [4.896, 2.867, 1.804], [1.86, 2.094, 3.026], [1.3, 0.996, 6.638], [9.116, 2.6, 6.882], [1.762, 5.421, 2.351], [5.754, 2.92, 8.18], [1.41, 9.014, 3.53], [5.751, 6.505, 2.608], [4.473, 3.366, 5.038], [9.863, 10.74, 2.033], [9.029, 7.11, 3.272], [1.672, 8.536, 7.366], [9.906, 0.047, 9.437]]}}, "structure_relaxed_by_dft": {"cubic_cell_side_angstrom": 10.747, "positions_angstrom": {"La": [[10.294, 6.273, 8.927], [9.345, 3.88, 2.76], [4.511, 9.95, 2.19], [7.481, 8.579, 0.372]], "O": [[1.222, 4.329, 9.434], [7.748, 0.104, 2.122], [8.036, 10.428, 5.144], [3.289, 7.596, 6.556], [0.526, 3.191, 6.429], [5.984, 4.034, 6.479], [7.709, 0.06, 9.947], [0.487, 10.275, 7.992], [8.822, 4.626, 7.139], [7.232, 8.223, 2.913], [0.865, 9.542, 5.523], [10.477, 7.851, 7.202], [0.957, 3.368, 1.506], [7.27, 3.285, 1.649], [2.58, 1.615, 4.988], [3.556, 6.224, 2.886], [2.856, 10.288, 7.022], [1.154, 1.055, 10.373], [2.283, 8.471, 1.821], [1.53, 7.916, 9.328], [5.116, 7.868, 1.109], [3.23, 1.328, 1.818], [9.548, 1.473, 0.555], [5.047, 1.063, 8.872], [3.52, 9.941, 10.524], [9.53, 5.552, 4.679], [3.389, 3.571, 3.071], [7.34, 1.679, 7.428], [10.109, 8.887, 3.035], [5.756, 10.528, 4.14], [7.741, 6.362, 1.314], [9.408, 1.611, 3.26], [4.167, 6.883, 9.325], [9.78, 9.521, 0.273], [10.072, 0.92, 6.094], [5.699, 9.654, 6.584], [1.552, 6.765, 4.351], [0.919, 3.987, 3.834], [8.106, 3.049, 4.983], [5.087, 7.804, 4.133], [9.384, 4.359, 10.632], [8.641, 7.971, 5.145], [5.65, 2.334, 3.67], [9.894, 2.034, 8.724], [5.329, 4.894, 1.054], [0.963, 0.217, 2.868], [6.539, 6.894, 6.417], [8.622, 9.888, 7.913], [2.228, 1.904, 8.172], [7.457, 5.654, 3.592], [2.525, 5.903, 0.492], [3.161, 9.805, 4.12], [1.112, 5.729, 7.278], [3.792, 2.995, 10.708], [10.595, 6.109, 2.242], [7.033, 2.942, 9.786], [2.92, 4.631, 5.736], [7.853, 6.689, 9.432], [5.561, 1.109, 0.994], [5.267, 5.191, 4.448], [5.951, 5.053, 9.188], [6.164, 8.795, 9.164], [4.796, 1.837, 6.345], [3.932, 4.018, 8.311]], "Zr": [[0.572, 5.209, 5.41], [3.998, 4.976, 10.156], [6.597, 10.574, 8.192], [7.434, 5.126, 5.576], [2.072, 3.914, 7.655], [3.17, 1.1, 10.049], [7.458, 1.197, 3.986], [6.731, 8.736, 4.953], [4.207, 0.026, 5.619], [6.035, 6.982, 8.372], [9.652, 9.523, 6.216], [0.166, 2.916, 10.408], [7.444, 1.58, 0.483], [3.006, 7.985, 10.707], [7.414, 4.879, 10.683], [3.676, 6.508, 4.953], [4.873, 2.865, 1.8], [1.847, 2.1, 3.045], [1.289, 0.966, 6.609], [9.114, 2.603, 6.869], [1.775, 5.414, 2.354], [5.753, 2.917, 8.146], [1.414, 8.984, 3.556], [5.732, 6.486, 2.582], [4.469, 3.37, 5.023], [9.854, 10.717, 2.045], [9.009, 7.102, 3.255], [1.697, 8.513, 7.376], [9.899, 0.047, 9.431]]}}, "run_times": ["melt and quench on the learned potential PET-MAD-S 1.6 (with VASP's single points, to correct its pressure), 6 runs (97 to 102 atoms): 4,943 to 9,988 s each on 4 vCPUs (AMD EPYC, Intel Xeon).", "r²SCAN+rVV10 relaxation in VASP, 6 runs (97 to 102 atoms): 431 to 1,750 s each on 16 vCPUs (AMD EPYC).", "r²SCAN response to a field in VASP, 4 runs (97 to 102 atoms): 2,412 to 4,859 s each on 16 vCPUs (AMD EPYC, Intel Xeon).", "r²SCAN+rVV10 force constants in VASP, 4 runs (97 to 102 atoms): 529 to 1,660 s each on 16 vCPUs (AMD EPYC, Intel Xeon).", "r²SCAN+rVV10 elastic constants in VASP, 6 runs (97 to 102 atoms): 926 to 1,815 s each on 16 vCPUs (AMD EPYC).", "HSE06 levels in VASP, 4 runs (97 to 102 atoms): 230 to 502 s each on 16 vCPUs (AMD EPYC).", "r²SCAN optical spectrum in VASP, 4 runs (97 to 102 atoms): 1,069 to 1,736 s each on 16 vCPUs (AMD EPYC).", "r²SCAN response to a field in VASP (again, by damped steps, as the Born charges had missed their sum rule) (97 atoms): 3,254 s on 16 vCPUs (AMD EPYC)."]}